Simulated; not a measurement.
{"formula": "Ag3NSeO3", "space_group": "R3c", "property": "lattice thermal conductivity", "of": {"temperature_K": 300}, "method": {"name": "the phonons' Boltzmann equation with three-phonon, four-phonon and isotope scattering, and wave-like tunnelling between branches, on forces from r²SCAN", "program": "The DFT code, phono3py 4.13 and FourPhonon 1.3, with our own scripts for the force constants", "known_error": "In our test of r²SCAN near 300 K on 7 crystals with such strongly damped phonons, it was typically a factor of 1.4 from the measured value, and mostly too low."}, "notes": ["The conductivity is a mean over directions, for the perfect lattice as it is at 0 K, whether or not that survives to this temperature.", "The force constants were fitted to the forces in 86 randomly displaced supercells, with Born charges found by perturbation theory with r²SCAN.", "The strongest bonds set the cubic forces' share, which says little of a loosely held atom.", "The carriers' medians are weighted by the heat that each mode carries, and that of the free path needn't be the product of the other two. These medians follow whichever modes still carry the heat, so more scattering can raise them.", "Branches are counted from the lowest at each wavevector.", "The phonons' mesh has 375 wavevectors, and a listed mode's share of the heat is that of all its equivalent wavevectors together. The modes nearest Γ also stand for the longer waves that the mesh misses, so their shares, and those of the lowest frequencies, depend on the mesh. The four-phonon rates are sampled at random, so the lifetime and share of a mode that is scattered mostly that way can be far off.", "Tunnelling between branches is in the conductivity, and is left out of the shares of the heat and of the medians.", "The grains' walls are taken to scatter every phonon. The values by axis within one grain have the bulk crystal's tunnelling.", "Wavevectors q are in the reciprocal axes of the conventional cell.", "The remaining notes are on the crystal's structure and ground state.", "r²SCAN puts Cu's and Ag's filled d levels too high, so such a compound's gap is typically 0.8 to 1.5 eV too narrow, and can close."], "caution": "Some of these results are doubtful; see the notes after them.", "values": {"conductivity_W_per_m_K": 0.86, "conductivity_by_axis_W_per_m_K": {"a": 0.83, "b": 0.83, "c": 0.91}, "isotopically_pure_conductivity_W_per_m_K": 0.86, "conductivity_in_100_nm_grains_W_per_m_K": 0.8, "conductivity_by_axis_within_one_100_nm_grain_W_per_m_K": {"a": 0.77, "b": 0.77, "c": 0.85}, "frequency_below_which_heat_is_carried_in_100_nm_grains_cm-1": {"50%": 39, "90%": 209}, "percent_of_heat_by_the_lowest_three_branches_in_100_nm_grains": 52, "lattice_thermal_diffusivity_mm2_per_s": 0.38, "isochoric_heat_capacity_MJ_per_m3_K": 2.25, "heat_carriers": {"median_free_path_nm": 3.6, "median_speed_km_per_s": 1.4, "median_lifetime_ps": 3.2, "percent_of_heat_capacity_that_carries_half_the_heat": 2.2}, "frequency_below_which_heat_is_carried_cm-1": {"50%": 35, "90%": 206}, "percent_of_heat_by_frequency_cm-1": {"0 to 25": 29, "25 to 50": 29, "50 to 75": 7, "75 to 100": 15, "100 to 125": 1, "125 to 150": 3, "150 to 175": 2, "175 to 200": 3, "200 to 225": 5, "225 to 250": 1, "over 250": 5}, "percent_of_heat_by_branch": {"1": 22, "2": 19, "3": 14, "4": 2, "5": 0, "6": 1, "7 to 48": 42}, "modes_that_carry_the_most_heat": [{"branch": 2, "at": "q = (1/5, 0, 0)", "equivalent_wavevectors": 6, "frequency_cm-1": 14, "speed_km_per_s": 1.7, "lifetime_ps": 21, "percent_of_heat": 5.9}, {"branch": 3, "at": "q = (1/5, 0, 0)", "equivalent_wavevectors": 6, "frequency_cm-1": 31, "speed_km_per_s": 2.9, "lifetime_ps": 6.4, "percent_of_heat": 5.1}, {"branch": 1, "at": "q = (1/5, 0, 1/5)", "equivalent_wavevectors": 6, "frequency_cm-1": 11, "speed_km_per_s": 1.3, "lifetime_ps": 23, "percent_of_heat": 3.0}, {"branch": 3, "at": "q = (0, 1/5, 1/5)", "equivalent_wavevectors": 6, "frequency_cm-1": 32, "speed_km_per_s": 2.5, "lifetime_ps": 5.6, "percent_of_heat": 2.7}, {"branch": 2, "at": "q = (1/5, 0, 1/5)", "equivalent_wavevectors": 6, "frequency_cm-1": 16, "speed_km_per_s": 1.6, "lifetime_ps": 14, "percent_of_heat": 2.6}, {"branch": 3, "at": "q = (0, 0, 1/5)", "equivalent_wavevectors": 2, "frequency_cm-1": 19, "speed_km_per_s": 3.2, "lifetime_ps": 14, "percent_of_heat": 2.5}, {"branch": 1, "at": "q = (1/5, 1/5, 1/5)", "equivalent_wavevectors": 12, "frequency_cm-1": 19, "speed_km_per_s": 1.7, "lifetime_ps": 6.8, "percent_of_heat": 2.2}, {"branch": 1, "at": "q = (1/5, 0, 0)", "equivalent_wavevectors": 6, "frequency_cm-1": 12, "speed_km_per_s": 1.5, "lifetime_ps": 8.9, "percent_of_heat": 1.8}], "heat_capacity_weighted_anharmonic_linewidth_percent_of_frequency": 4.8, "that_linewidth_without_four_phonon_scattering_percent": 2.8, "cubic_forces_at_classical_thermal_displacements_percent_of_harmonic": 20, "four_phonon_percent_of_heat_carrying_phonons_scattering": 26, "tunnelling_percent_of_conductivity": 28}, "structure": {"cell": {"a": 8.462, "c": 11.555}, "sites": [["Ag", "18b", 0.0609, 0.2614, 0], ["N", "6a", 0, 0, 0.068], ["Se", "6a", 0, 0, 0.2174], ["O", "18b", 0.0733, 0.2086, 0.2726]], "relaxed_in": "r²SCAN", "starting_structure": "a measured one from the Crystallography Open Database"}, "ground_state": {"method": "r²SCAN", "program": "dft", "energy_above_hull_meV_per_atom": 327, "magnetic_order": "none"}, "notes_on_the_results": {"notes": ["The conductivity would be 32% higher without four-phonon scattering, and unchanged in the relaxation-time approximation.", "Our own correction for the longest sound waves, which phono3py's mesh samples poorly, gives 8% of the conductivity.", "Tunnelling isn't calculated again for the mean values without four-phonon scattering, with one isotope of each element and in grains, but is held at 0.24 W/(m K).", "By the fitted force constants, the lowest optical mode at Γ is 48 cm⁻¹, moving the atoms mostly perpendicular to c, with 99% of its kinetic energy on Ag; and the lowest mode of the waves that double the cell, at q = (0, 1/2, 1), is 23 cm⁻¹, with 69% of its kinetic energy on Ag, 16% on Se and 10% on O. Under 40 cm⁻¹ the fit can be off by tens of cm⁻¹, and can hide a weak instability.", "At 300 K its phonons are strongly damped. Heat then also shifts their frequencies, which is left out, and can change the value by a third or more.", "A separate calculation of its harmonic spectrum, by frozen waves, found no imaginary mode at its own wavevectors."]}, "run_times": {"this_property": ["Drawing of randomly displaced supercells: 2 s on 4 vCPUs (AMD EPYC).", "r²SCAN single point, 90 runs: from 11 s (48 atoms, 2×2×2 k-mesh) to 65 s (80 atoms, 18 k-points) on 16 vCPUs (AMD EPYC), summing to 33 min.", "r²SCAN DFPT permittivity and Born charges with their ground state (16 atoms, 108 k-points, further k-points of its own for the field's response): 73 s on 16 vCPUs (AMD EPYC).", "phono3py and FourPhonon, phonon Boltzmann transport with three-phonon scattering and randomly sampled four-phonon processes, after a fit of force constants to given forces (16 atoms, 375 three-phonon q-points): 3.9 min on 16 vCPUs (AMD EPYC).", "Together these used 10 vCPU-hours."]}}